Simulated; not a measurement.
{"formula": "C16H10ClNO2", "space_group": "P-1", "property": "electric field gradients and quadrupole couplings", "method": {"name": "r²SCAN+rVV10", "program": "dft", "known_error": "In our tests on 74 crystals, 83 quadrupole couplings of various elements lay typically 10% from the measured ones, and within 25% four times in five, though small ones can be far off."}, "notes": ["The gradients are for atoms at rest. Vzz is the tensor's principal value of largest size. A coupling is the size of eQVzz/h, for the isotope's tabulated quadrupole moment Q (Stone, IAEA, INDC(NDS)-0833, 2021). A site's number counts its element's sites in the structure's order.", "Our tests had no ²H, and no ¹⁴N in a molecule. Where water or a CH₃, NH₃ or NH₄ group turns, a measured coupling is an average, and can be far smaller.", "The remaining notes are on the crystal's structure and ground state.", "In a crystal of molecules, the gap in r²SCAN+rVV10 was typically 35 to 45% narrower than by G₀W₀ in our tests."], "caution": "Some of these results are doubtful; see the notes after them.", "values": {"sites": {"C1": {"Vzz_1e21_V_per_m2": 1.45, "asymmetry": 0.94}, "C2": {"Vzz_1e21_V_per_m2": -3.37, "asymmetry": 0.67}, "C3": {"Vzz_1e21_V_per_m2": 2.57, "asymmetry": 0.33}, "C4": {"Vzz_1e21_V_per_m2": -3.6, "asymmetry": 0.22}, "C5": {"Vzz_1e21_V_per_m2": 3.29, "asymmetry": 0.13}, "C6": {"Vzz_1e21_V_per_m2": 3.05, "asymmetry": 0.09}, "C7": {"Vzz_1e21_V_per_m2": 3.27, "asymmetry": 0.3}, "C8": {"Vzz_1e21_V_per_m2": 3.38, "asymmetry": 0.76}, "C9": {"Vzz_1e21_V_per_m2": 2.38, "asymmetry": 0.56}, "C10": {"Vzz_1e21_V_per_m2": 3.29, "asymmetry": 0.1}, "C11": {"Vzz_1e21_V_per_m2": 3.41, "asymmetry": 0.06}, "C12": {"Vzz_1e21_V_per_m2": -4.03, "asymmetry": 0.17}, "C13": {"Vzz_1e21_V_per_m2": 2.97, "asymmetry": 0.01}, "C14": {"Vzz_1e21_V_per_m2": 1.55, "asymmetry": 0.81}, "C15": {"Vzz_1e21_V_per_m2": 3.28, "asymmetry": 0.14}, "C16": {"Vzz_1e21_V_per_m2": 2.92, "asymmetry": 0.18}, "H1": {"Vzz_1e21_V_per_m2": 2.9, "asymmetry": 0.04, "isotope": "2H", "quadrupole_coupling_size_MHz": 0.2, "highest_NQR_line_MHz": 0.152}, "H2": {"Vzz_1e21_V_per_m2": 2.86, "asymmetry": 0.07, "isotope": "2H", "quadrupole_coupling_size_MHz": 0.198, "highest_NQR_line_MHz": 0.152}, "H3": {"Vzz_1e21_V_per_m2": 2.82, "asymmetry": 0.07, "isotope": "2H", "quadrupole_coupling_size_MHz": 0.195, "highest_NQR_line_MHz": 0.149}, "H4": {"Vzz_1e21_V_per_m2": 2.85, "asymmetry": 0.05, "isotope": "2H", "quadrupole_coupling_size_MHz": 0.197, "highest_NQR_line_MHz": 0.15}, "H5": {"Vzz_1e21_V_per_m2": 2.89, "asymmetry": 0.05, "isotope": "2H", "quadrupole_coupling_size_MHz": 0.199, "highest_NQR_line_MHz": 0.152}, "H6": {"Vzz_1e21_V_per_m2": 2.89, "asymmetry": 0.05, "isotope": "2H", "quadrupole_coupling_size_MHz": 0.2, "highest_NQR_line_MHz": 0.152}, "H7": {"Vzz_1e21_V_per_m2": 2.75, "asymmetry": 0.1, "isotope": "2H", "quadrupole_coupling_size_MHz": 0.19, "highest_NQR_line_MHz": 0.147}, "H8": {"Vzz_1e21_V_per_m2": 2.84, "asymmetry": 0.05, "isotope": "2H", "quadrupole_coupling_size_MHz": 0.196, "highest_NQR_line_MHz": 0.15}, "H9": {"Vzz_1e21_V_per_m2": 2.78, "asymmetry": 0.07, "isotope": "2H", "quadrupole_coupling_size_MHz": 0.192, "highest_NQR_line_MHz": 0.148}, "H10": {"Vzz_1e21_V_per_m2": 2.91, "asymmetry": 0.05, "isotope": "2H", "quadrupole_coupling_size_MHz": 0.201, "highest_NQR_line_MHz": 0.153}, "O1": {"Vzz_1e21_V_per_m2": 13.9, "asymmetry": 0.1, "isotope": "17O", "quadrupole_coupling_size_MHz": 8.58, "highest_NQR_line_MHz": 2.57}, "O2": {"Vzz_1e21_V_per_m2": -13.4, "asymmetry": 0.22, "isotope": "17O", "quadrupole_coupling_size_MHz": 8.32, "highest_NQR_line_MHz": 2.47}, "N": {"Vzz_1e21_V_per_m2": -8.33, "asymmetry": 0.09, "isotope": "14N", "quadrupole_coupling_size_MHz": 4.12, "highest_NQR_line_MHz": 3.18}, "Cl": {"Vzz_1e21_V_per_m2": 35.8, "asymmetry": 0.17, "Vzz_axis": "towards a neighbouring C", "isotope": "35Cl", "quadrupole_coupling_size_MHz": 70.6, "highest_NQR_line_MHz": 35.5}}}, "structure": {"cell": {"a": 7.298, "b": 7.86, "c": 12.269, "alpha": 77.51, "beta": 86.72, "gamma": 63.73}, "sites": [["C", "2i", 0.0121, 0.2934, 0.3238], ["C", "2i", 0.0403, 0.6938, 0.5655], ["C", "2i", 0.0845, 0.1686, 0.5238], ["C", "2i", 0.1076, 0.5643, 0.7752], ["C", "2i", 0.1297, 0.7375, 0.0619], ["C", "2i", 0.1448, 0.8035, 0.1557], ["C", "2i", 0.1933, 0.1361, 0.3059], ["C", "2i", 0.2353, 0.4763, 0.9549], ["C", "2i", 0.2522, 0.5441, 0.0548], ["C", "2i", 0.2639, 0.0157, 0.5036], ["C", "2i", 0.2832, 0.6773, 0.2431], ["C", "2i", 0.314, 0.227, 0.8495], ["C", "2i", 0.319, -0.0007, 0.3945], ["C", "2i", 0.3298, 0.2842, 0.9493], ["C", "2i", 0.3911, 0.4182, 0.1436], ["C", "2i", 0.405, 0.485, 0.2369], ["H", "2i", 0.0214, 0.8336, -0.0062], ["H", "2i", 0.0406, 0.1824, 0.6085], ["H", "2i", 0.0469, 0.9526, 0.1614], ["H", "2i", 0.2363, 0.1259, 0.2208], ["H", "2i", 0.2963, 0.7279, 0.3162], ["H", "2i", 0.3617, 0.9103, 0.5736], ["H", "2i", 0.42, 0.17, 0.0185], ["H", "2i", 0.4615, 0.8832, 0.3778], ["H", "2i", 0.4904, 0.2689, 0.1399], ["H", "2i", 0.5129, 0.3872, 0.3053], ["O", "2i", 0.1951, 0.3802, 0.762], ["O", "2i", 0.3877, 0.0658, 0.8295], ["N", "2i", 0.1199, 0.6179, 0.8656], ["Cl", "2i", 0.2704, 0.5165, 0.5333]], "relaxed_in": "r²SCAN+rVV10", "starting_structure": "a measured one from the Crystallography Open Database"}, "ground_state": {"method": "r²SCAN+rVV10", "program": "dft", "energy_above_hull_meV_per_atom": 278, "magnetic_order": "none"}, "notes_on_the_results": {"notes": ["By Löwdin's projections, Cl's p orbital along the axis of Vzz holds 1.27 electrons, and the two across it 1.93 each on average. These counts move charge from anions to cations, so they compare only between sites with like neighbours, and to about 0.03 electron. In our tests such counts followed large changes of a gradient, but not always those of about 10%.", "Where the asymmetry is near 1, Vzz's sign and axis say little."]}, "run_times": {"this_property": ["r²SCAN+rVV10 single point with electric field gradients (60 atoms, 75 k-points): 26 s on 16 vCPUs (AMD EPYC).", "r²SCAN+rVV10 single point (60 atoms, 75 k-points): 46 s on 16 vCPUs (AMD EPYC).", "Together these used 19 vCPU-minutes."]}}